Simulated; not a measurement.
{"formula": "BaScZn2", "space_group": "P4/mmm", "property": "optical response and colour of a metal", "method": {"name": "r²SCAN", "program": "dft", "known_error": "In our tests on 21 metals, its reflectance near 633 nm missed the measured one by 4 percentage points in the median, but by 19 to 28 in copper, TiN and AuAl₂, and in an earlier test by 38 in VN."}, "notes": ["The spectrum is that of independent particles, without local fields or spin–orbit coupling. The free electrons' damping isn't calculated, but taken as 0.1 eV. The transitions between bands are smeared by 0.1 eV, and their lifetimes, which would smooth peaks and dips, are left out.", "A reflectance is a flat surface's at normal incidence, and the colour is that of its mirror reflection in daylight. They and ε are means over polarisations. The film is free-standing and has that mean ε, and the sunlight is AM1.5G. The sphere is far smaller than the wavelength, and a value for a range is a mean over photon energy.", "The lowest plasmon is taken as the first energy at which ε₁ rises through zero with an ε₂ under 2, or under 5 if that zero is sharp. The strongest peak of energy loss can lie far higher. Over 8 eV ε₁ often grazes zero, so the plasmon can be many eV wide, and another zero could have counted. Its energy hasn't been tested against measurement."], "values": {"unscreened_plasma_energy_of_free_electrons_eV": 4.22, "least_unscreened_plasma_energy_over_polarisations_eV": 3.33, "polarisation_of_plasmon_and_onset": "across c", "lowest_plasmon_eV": 10.35, "interband_onset_eV": null, "reflectance_percent": {"450 nm": 49, "550 nm": 56, "633 nm": 53, "650 nm": 54}, "permittivity_at_633_nm": {"ε1": -2.6, "ε2": 17}, "interband_ε2": {"0.5 eV": 35, "0.75 eV": 35, "1 eV": 19, "1.25 eV": 15, "1.5 eV": 18, "2 eV": 16, "3 eV": 8.6, "5 eV": 5.0}, "plasmonic_quality_−ε1/ε2_at_633_nm": 0.15, "colour_CIELAB": {"L*": 80, "a*": -6, "b*": 6, "C*": 9}, "sunlight_absorbed_by_an_opaque_piece_percent": 43, "daylight_through_a_10_nm_film_percent": 27, "width_of_hyperbolic_range_eV": 0.0, "absorption_of_a_small_sphere_in_water_um2_per_um3": {"400 to 700 nm": 23, "700 to 1350 nm": 7.3}, "mean_interband_ε2_from_800_to_2500_nm": 24}, "structure": {"cell": {"a": 3.586, "c": 7.644}, "sites": [["Ba", "1a", 0, 0, 0], ["Sc", "1b", 0, 0, 0.5], ["Zn", "2h", 0.5, 0.5, 0.321]], "relaxed_in": "r²SCAN", "starting_structure": "a calculated one from the Alexandria database"}, "ground_state": {"method": "r²SCAN", "program": "dft", "energy_above_hull_meV_per_atom": 96, "magnetic_order": "none"}, "notes_on_the_results": {"notes": ["The free electrons' plasma energy is 4.22 eV (4.6 across c and 3.3 along c). The plasmon is given for light polarised across c, where the crystal conducts best. That polarisation's ε₁ first rises through zero at 1.24 eV, but with an ε₂ of 14 that is too damped to count as a plasmon. The lowest zero that is sharp, or has little loss, is the plasmon at 10.35 eV.", "Up to 8 eV, the mean ε₂ of the transitions between bands has local peaks of 21 at 1.7 eV and 8.5 at 3.7 eV. For light polarised across c, the ε₂ of the transitions between bands is already over 1 at 0.3 eV, the lowest energy that is looked at, so no onset is given. A clear window, in which it stays under 1 just above the plasmon, is looked for only where the plasmon lies under 5 eV.", "At 633 nm, by axis, ε is −4.4 + 19i across c and 1.2 + 13i along c. Depending on the polarisation, it reflects 58% across c and 45% along c, a contrast of 12 points by the unrounded values.", "Between 0.5 and 5 eV, a small sphere of it in water absorbs with its most prominent peak at 3.28 eV, where its cross-section for each volume is 52 μm² per μm³ and ε is −2.0 + 5.6i for the polarisation that absorbs most. By 5 eV that cross-section has risen further, to 105. The sphere's plasmon needs ε₁ near −3.5 and a small ε₂.", "From 5.39 eV to 5.86 eV, ε₁ is negative for one polarisation and positive for another, and that is the widest of several such stretches. But to count as hyperbolic it has to be larger in size than ε₂ in both, and no such range is 0.05 eV wide. Within that stretch it comes nearest at 5.52 eV, where ε is −2.9 + 4.6i across c and 0.39 + 4.0i along c."]}, "run_times": {"this_property": ["r²SCAN single point with independent-particle optics (4 atoms, 576 k-points, 63 bands, k·p interpolation between the k-points): 35 s on 4 vCPUs (AMD EPYC)."]}}